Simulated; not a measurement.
{"formula": "La3Ni2Ag4", "space_group": "C2/m", "property": "Bader charges", "method": {"name": "r²SCAN, with Bader's analysis of the density", "program": "our DFT code", "known_error": "In our tests on over 100 crystals, our DFT code's and VASP's mean charges of an element differed by 0.01 e in the median, and by about 0.3 e at most, in perchlorates, where our DFT code's match a calculation with all the electrons."}, "notes": ["Sites are numbered by element in the order of the structure's list, and are given only where an element's atoms differ by 0.05 e or more.", "A Bader charge is not an oxidation state: in a salt it's usually smaller, and in an alloy it also counts how the atoms share the space.", "Our own script averages the atoms' charges, and gives any maximum of the density on a bond between two like atoms of a non-metal or metalloid to those atoms.", "Electrons between the atoms, as in an electride, count as an atom's unless the density has a maximum there."], "values": {"mean_charges_e": {"La": 1.42, "Ni": -0.76, "Ag": -0.69}, "charges_of_unlike_sites_e": {"Ag1": -0.74, "Ag2": -0.64}, "mean_basin_volumes_Å3": {"La": 22.9, "Ni": 19.8, "Ag": 24.2}}, "structure": {"cell": {"a": 11.583, "b": 4.248, "c": 9.214, "beta": 115.23}, "sites": [["La", "2a", 0, 0, 0], ["La", "4i", 0.3119, 0, 0.365], ["Ni", "4i", 0.3887, 0, 0.7314], ["Ag", "4i", 0.0192, 0, 0.3547], ["Ag", "4i", 0.2679, 0, 0.9184]], "relaxed_in": "r²SCAN", "starting_structure": "a calculated one from the Alexandria database"}, "ground_state": {"method": "r²SCAN", "program": "our DFT code", "energy_above_hull_meV_per_atom": 70, "magnetic_order": "none"}, "run_times": {"this_property": ["Our DFT code, r²SCAN single point with Bader charges (9 atoms, 480 k-points): 23 s on 16 vCPUs (Intel Xeon)."]}}